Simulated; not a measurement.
{"subject": "Diffusion of one Ru adatom on Ta(110) under 1.5% of biaxial tension", "series": ["Adatoms on Ta(110) under 1.5% of biaxial tension, in which the adatom changes", "Ru adatoms on Ta(110), under strain, in which the biaxial strain changes"], "substrate": "The cell has Ta₆₄ and one adatom, in 11.58 × 11.58 Å at 109°, and is 22.5 Å high. It was cut from the bcc crystal (a = 3.294 Å in r²SCAN+rVV10), with close-packed rows along x, and its lowest 32 atoms are held. The clean slab was relaxed in each semilocal method, also from one random shake, which found nothing lower by over 0.02 eV. No other reconstruction was tried, whatever the real face does.", "method": {"r²SCAN+rVV10": "Plane-wave PAW in the DFT code, with a cutoff of 450 eV (the middle of a smooth one), 3 × 3 k-points centred on Γ, Gaussian smearing of 0.15 eV extrapolated to zero, and a dipole correction. Sites and saddles were run without spin, unless a test of each found a lower magnetic state. Each site and saddle is converged to 0.03 eV/Å on DFT's own forces, and each saddle's DFT curvature along its path is negative or nearly zero, unless a doubt says otherwise. Forces had an SCF tolerance of 1e-6 eV an atom, which is looser than the default. Each energy had the default, and the program's search for lower electronic states.", "PBEsol": "Converged in the same way at its own lattice constant (-0.4%), with a cutoff of 420 eV. Its points began at r²SCAN+rVV10's, and it had no search of its own for other sites or paths.", "RPBE": "Converged in the same way at its own lattice constant (+1.4%), with a cutoff of 420 eV. Its points began at r²SCAN+rVV10's, and it had no search of its own for other sites or paths.", "search": "The learned potential PET-MAD-S v1.6.0 and then PET-OMAD-S v1.0.0, corrected to this case's 10 r²SCAN+rVV10 points, proposed the structures. From 6 unlike places it found 1 site and traced 2 paths between sites, and 1 exchange with one surface atom, of which DFT followed the lowest if it came within about 0.6 eV of the hops. Every energy here is DFT's, but which sites a saddle joins, and the stability of each point in other directions, rest on that corrected potential. An exchange that DFT didn't follow can still end far below the adatom's lowest site.", "left_out": "The energies have no zero-point or thermal part, and no spin–orbit coupling. The cell is neutral, and the surface has no defects but those named."}, "known_errors": ["No measurement on a strained, capped, alloyed or partly covered metal was compared. Against 87 measured barriers on flat faces, mostly of metals, r²SCAN+rVV10's median error is 26% (0.08 eV), more often too high than too low, which misses our mark of 20%. Between cases that share an adatom or a substrate and differ by over 0.1 eV, it has the right order in 169 of 186 pairs, with a mean error of 47% of the mean difference. The measurements have errors too, and those of different laboratories sometimes differ severalfold. On the 67 that all three have, the median errors are 25% in r²SCAN+rVV10, 26% in PBEsol and 19% in RPBE.", "Against 26 measured adsorption energies of metal atoms, nearly all on metals, r²SCAN+rVV10's median error is 26% (0.53 eV; always guessing the measured median gives 15%), and it binds too strongly in 21. That misses our mark of 10%.", "A harder search from other starts, begun on another potential, was made for 24 random cases of this sort. It changed none of 31 barriers by over 0.03 eV, and 2 more had a value in only one of the searches. Rearranged structures are only met by chance, and it met one over 0.1 eV below the usual search's lowest in 1 of those cases. In one its lowest site was 1.6 eV (20%) higher.", "In 15 random cases on flat metals, two more layers with a finer k-mesh and more vacuum changed barriers by a mean of 0.01 eV (2% of their mean size) and at most 0.03 eV, and adsorption energies by a mean of 0.04 eV (1% or less of their mean size) and at most 0.14 eV. In 1 case the larger cell gave no barrier. In one more the two cells' lowest sites were unlike structures, 2.8 eV apart.", "In 11 random cases on flat metals, a wider cell changed barriers by a mean of 0.01 eV (3% of their mean size) and at most 0.07 eV, and adsorption energies by a mean of 0.04 eV (1% of their mean size) and at most 0.11 eV. In one more the two cells' lowest sites were unlike structures, 1.1 eV apart."], "meanings": "An adsorption energy is from the clean slab and the free atom, and is negative where the atom binds. A barrier for hopping is the highest saddle on the lowest route that was found from the adatom's lowest site to a copy of it, less that site's energy. A structure counts as rearranged, and not as a site, if an atom of the slab has left its place, or if the adatom lies over 2 Å below where it would touch the slab from above (by covalent radii).", "energies_eV": {"barrier for hopping, in the easiest direction": {"r²SCAN+rVV10": 0.7, "PBEsol": 0.716, "RPBE": 0.669}, "adsorption energy": {"r²SCAN+rVV10": -6.914, "PBEsol": -7.791, "RPBE": -6.42}}, "agreement_between_methods": ["The barrier for hopping spans 0.047 eV among these 3 methods, or 7% of their mean size.", "The adsorption energy spans 1.371 eV among these 3 methods, or 19% of their mean size.", "They agree on the sign of each energy that more than one of them gives."], "rates_per_second": {"about": "At 25, 100, 250 and 400 °C, for crossing one copy of that saddle from the site that its barrier counts from, by transition-state theory with no tunnelling or recrossing. Every method takes r²SCAN+rVV10's prefactors, which treat the adatom alone, on a held slab, as a quantum harmonic oscillator. The prefactors haven't been checked against measurements, and an error of 0.1 eV in a barrier changes a rate 49-fold at 25 °C and 5.6-fold at 400 °C.", "hopping, in the easiest direction": {"prefactor": "1.6e12, 1.6e12, 1.6e12, 1.6e12 (from vibrations of 1.5, 4.4 and 6.7 THz at the site, and 4.2 and 6.9 THz across the saddle)", "r²SCAN+rVV10": "2.3e0, 5.6e2, 2.9e5, 9.1e6", "PBEsol": "1.3e0, 3.4e2, 2.0e5, 6.9e6", "RPBE": "7.8e0, 1.5e3, 5.7e5, 1.6e7", "fastest_over_slowest": "6.2, 4.3, 2.8, 2.2"}}, "routes_in_r²SCAN+rVV10": {"barrier for hopping, in the easiest direction": "Routes of this height span the whole plane. On the corrected potential one of them has 1 move, of 2.9 Å, and advances by (-1.0, 2.7) Å."}, "sites_and_saddles_in_r²SCAN+rVV10": {"lowest site": {"place": "a long bridge (the lattice's own site)", "nearest_neighbours_A": "2 Ta at 2.41, 2 Ta at 2.80", "height_over_the_clean_slab's_outermost_atom_A": 1.68, "most_displaced_atom_of_the_slab": "Ta, by 0.12 Å", "adatom's_Bader_charge_e": -1.02, "adatom's_Hirshfeld_moment_muB": 0.0, "change_in_the_work_function_eV": -0.27, "atoms_around_the_adatom_A": "Ru 0.00 0.00 0.00; Ta -0.98 -1.39 -1.71; Ta 0.98 1.39 -1.71; Ta -1.90 1.34 -1.57; Ta 1.90 -1.34 -1.57; Ta 0.00 0.00 -3.94"}, "saddle of the hop": {"energy_over_the_lowest_site_eV": 0.7, "place": "a short bridge", "nearest_neighbours_A": "2 Ta at 2.36", "height_over_the_clean_slab's_outermost_atom_A": 1.77, "most_displaced_atom_of_the_slab": "Ta, by 0.21 Å", "adatom's_Bader_charge_e": -0.92, "adatom's_Hirshfeld_moment_muB": 0.0, "change_in_the_work_function_eV": -0.26, "adatom's_rough_share_of_the_motion_along_the_path": 0.91, "atoms_around_the_adatom_A": "Ru 0.00 0.00 0.00; Ta 1.54 -0.06 -1.79; Ta -1.54 0.06 -1.79; Ta 0.43 2.56 -1.65; Ta -0.43 -2.56 -1.65; Ta 2.46 -2.81 -1.74; Ta -2.46 2.81 -1.74"}}, "clean_surface": {"work_function_eV": {"r²SCAN+rVV10": 4.93, "PBEsol": 4.83, "RPBE": 4.6}, "top_layer's_d_band_centre_from_the_Fermi_level_eV": {"r²SCAN+rVV10": {"Ta": 1.22}}}, "free_atom": {"moment_muB": {"r²SCAN+rVV10": 4.0, "PBEsol": 4.0, "RPBE": 4.0}}, "run_times": ["r²SCAN+rVV10 relaxation of a bulk metal in the DFT code (1 atoms): 12 s on 8 vCPUs (AMD EPYC).", "r²SCAN+rVV10 relaxation of a clean slab (64 atoms): 975 s on 16 vCPUs (AMD EPYC).", "search for sites and paths on the learned potential PET-MAD-S v1.6.0 (65 atoms): 124 s on 8 vCPUs (Intel Xeon).", "r²SCAN+rVV10 single points that steer the search in the DFT code, 3 runs (65 atoms): 268 to 699 s each on 16 vCPUs (AMD EPYC, Intel Xeon).", "search for sites and paths on the learned potential PET-OMAD-S v1.0.0, corrected to the DFT points so far, 2 runs (65 atoms): 108 to 111 s each on 8 vCPUs (AMD EPYC, Intel Xeon).", "r²SCAN+rVV10 points that settle a minimum, and its search for lower states, in the DFT code (65 atoms): 1,712 s on 16 vCPUs (Intel Xeon).", "r²SCAN+rVV10 points that settle a saddle, and its search for lower states, in the DFT code (65 atoms): 2,750 s on 16 vCPUs (Intel Xeon).", "r²SCAN+rVV10 single point of a clean slab, with the search for lower states, in the DFT code (64 atoms): 999 s on 16 vCPUs (AMD EPYC).", "r²SCAN+rVV10 states of a free atom in the DFT code (1 atoms): 40 s on 8 vCPUs (AMD EPYC).", "r²SCAN+rVV10 single points for the adatom's vibrations in the DFT code, 2 runs (65 atoms): 364 to 374 s each on 16 vCPUs (AMD EPYC).", "PBEsol relaxation of a bulk metal in the DFT code (1 atoms): 8 s on 8 vCPUs (AMD EPYC).", "PBEsol relaxation of a clean slab, 2 runs (64 atoms): 60 to 482 s each on 16 vCPUs (AMD EPYC, AMD EPYC 9755).", "PBEsol single point of a clean slab, with the search for lower states, in the DFT code (64 atoms): 620 s on 16 vCPUs (Intel Xeon).", "PBEsol states of a free atom in the DFT code (1 atoms): 14 s on 8 vCPUs (AMD EPYC).", "PBEsol points that settle a minimum, and its search for lower states, in the DFT code (65 atoms): 1,833 s on 16 vCPUs (Intel Xeon).", "PBEsol points that settle a saddle, and its search for lower states, in the DFT code (65 atoms): 1,056 s on 16 vCPUs (Intel Xeon).", "RPBE relaxation of a bulk metal in the DFT code (1 atoms): 9 s on 8 vCPUs (AMD EPYC).", "RPBE relaxation of a clean slab, 2 runs (64 atoms): 84 to 898 s each on 16 vCPUs (Intel Xeon, Intel Xeon 6975P-C).", "RPBE single point of a clean slab, with the search for lower states, in the DFT code (64 atoms): 515 s on 16 vCPUs (AMD EPYC).", "RPBE states of a free atom in the DFT code (1 atoms): 16 s on 8 vCPUs (AMD EPYC).", "RPBE points that settle a minimum, and its search for lower states, in the DFT code (65 atoms): 575 s on 16 vCPUs (AMD EPYC).", "RPBE points that settle a saddle, and its search for lower states, in the DFT code (65 atoms): 899 s on 16 vCPUs (AMD EPYC)."]}